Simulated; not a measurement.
{"formula": "Rh2Se2BrCl", "space_group": "Cm", "property": "relaxed structure and formation energy", "method": {"name": "r²SCAN+rVV10", "program": "dft", "known_error": "On layered crystals in our tests, it missed measured formation enthalpies by 0.08 eV per atom and volumes by 1.9% on average. Its competing phases and elements may have used any of our builds. Put on one zero, their energies agreed within 0.13 meV per atom in nine of ten, but about one magnetic run in fifty ended in another state."}, "notes": ["A learned potential took the relaxation's first steps, and DFT finished it. No distortion of lower symmetry was looked for, except any that an order of spins or orbitals brings, so the crystal may be unstable against one.", "The hull is built from a list of measured and predicted phases of these elements, in the same method. Most of those were relaxed by a learned potential and then loosely by DFT, which in a few left the potential's cell as it was.", "In our tests the cohesive energies of 22 transition metals missed by 0.4 eV per atom on average, and a compound carries its elements' errors in proportion.", "A label such as Rh1 counts that element's sites, in the structure's order.", "The formation energy is relative to fcc Rh, trigonal Se, solid Br₂ and Cl₂ molecules.", "Our list of phases has no other structure of this formula, so none was compared."], "caution": "Some of these results are doubtful; see the notes after them.", "structure": {"cell": {"a": 12.878, "b": 3.528, "c": 6.447, "beta": 117.49}, "sites": [["Rh", "2a", 0, 0, 0], ["Rh", "2a", 0.4966, 0, 0.4821], ["Se", "2a", 0.607, 0, 0.2663], ["Se", "2a", 0.8874, 0, 0.2153], ["Br", "2a", 0.1298, 0, 0.7895], ["Cl", "2a", 0.3807, 0, 0.7048]], "relaxed_in": "r²SCAN+rVV10", "before_relaxation": {"source": "a calculated one from the Open Quantum Materials Database", "space_group": "Cm", "cell": {"a": 13.789, "b": 3.578, "c": 6.539, "beta": 117.05}, "sites": [["Rh", "2a", 0, 0, 0], ["Rh", "2a", 0.4972, 0, 0.4819], ["Se", "2a", 0.5988, 0, 0.2617], ["Se", "2a", 0.8962, 0, 0.2187], ["Br", "2a", 0.1217, 0, 0.7876], ["Cl", "2a", 0.3888, 0, 0.7085]]}}, "values": {"formation_energy_eV_per_atom": -0.653, "energy_above_hull_meV_per_atom": 10, "cohesive_energy_eV_per_atom": 3.96, "band_gap_eV": 0.95, "gap_is_direct": true, "least_direct_gap_eV": 0.95, "density_g_per_cm3": 6.12, "volume_Å3_per_atom": 21.66, "magnetic_order": "none", "dimensions_of_bonding": 2, "is_polar": true, "nearest_neighbours_Å": {"Rh–Se": 2.4, "Rh–Cl": 2.5, "Rh–Br": 2.59}, "neighbours": {"Rh1": "3 Se (2 at 2.40 and 1 at 2.43 Å), 2 Cl at 2.53 Å and 1 Br at 2.59 Å [RhSe₃Cl₂Br octahedron, angles 84 to 97°]", "Rh2": "3 Se (1 at 2.40 and 2 at 2.41 Å), 1 Cl at 2.50 Å and 2 Br at 2.62 Å [RhSe₃ClBr₂ octahedron, angles 84 to 96°]", "Se1": "3 Rh at 2.40 Å", "Se2": "3 Rh (2 at 2.41 and 1 at 2.43 Å)", "Br": "3 Rh (1 at 2.59 and 2 at 2.62 Å)", "Cl": "3 Rh (1 at 2.50 and 2 at 2.53 Å)"}, "shortest_distances_of_other_pairs_Å": {"Rh–Rh": 3.53}, "lowest_mixture_of_other_formulas": [{"formula": "RhSeBr", "space_group": "C2/m", "share_of_atoms": 0.5, "formation_energy_eV_per_atom": -0.564, "structure_is_from": "Alexandria"}, {"formula": "RhSeCl", "space_group": "P3m1", "share_of_atoms": 0.5, "formation_energy_eV_per_atom": -0.76, "structure_is_from": "Alexandria"}], "energy_above_that_mixture_meV_per_atom": 10}, "notes_on_the_results": {"notes": ["Through its 3 Se, 1 Br and 2 Cl, Rh1 shares edges with 6 Rh. Through its 3 Se, 2 Br and 1 Cl, Rh2 shares edges with 6 Rh.", "The strongest bonds, judged by their lengths, form layers, and the shortest contact between those is Br–Cl at 3.52 Å.", "No moments survive from a start with parallel spins.", "The band gap is direct, at the zone-boundary point k = (1, 0, −0.5). Here k is in the reciprocal axes of the conventional cell.", "In our tests on compounds of Rh, Ir, Pd, Pt or Au with oxygen or a halogen, so narrow a gap in r²SCAN+rVV10 was typically 45 to 65% narrower than HSE06's, which may itself be too wide."]}, "run_times": {"relaxation_and_ground_state": ["The learned potential PET-MAD, first guess at the structure, which DFT may not use (6 atoms): 19 s on 4 vCPUs (Intel Xeon).", "r²SCAN+rVV10 single point (6 atoms, 64 k-points, spin-polarised): 9 s on 4 vCPUs (AMD EPYC).", "r²SCAN+rVV10 relaxation (6 atoms, 64 k-points, 8 steps): 21 s on 4 vCPUs (Intel Xeon).", "r²SCAN+rVV10 relaxation (6 atoms, 288 k-points, 6 steps): 20 s on 16 vCPUs (Intel Xeon).", "r²SCAN+rVV10 single point with band energies, 2 runs (6 atoms, 80 k-points): 9 s (bands at 28 k-points) and 20 s (bands at 143 k-points) on 4 vCPUs (AMD EPYC).", "Together these used 11 vCPU-minutes."]}}